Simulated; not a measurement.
{"formula": "TlRhVCl6", "space_group": "P312", "property": "band gap", "method": {"name": "HSE06, without phonons or spin–orbit coupling, but for the values that name the coupling", "program": "dft", "known_error": "In our tests on 44 magnetic insulators of 3d metals, HSE06 missed the measured gap, mostly an edge of absorption, by 0.7 eV on average, and was usually too wide."}, "notes": ["The least direct gap is taken within one spin.", "HSE06's band edges were sought on its k-mesh, at points where the ground state's bands lie at or near their edges, and where its own levels pointed to a narrower gap. So a place that symmetry doesn't fix is usually taken from those bands, and is only rough.", "HSE06 can hold up moments and open a false gap in a compound that is really a metal, as many with one d electron or a mixed valence are.", "That is with the moments along c, and is only an estimate, since a magnet's band edges may be other states in the two methods.", "Coordinates of k are in the reciprocal axes of the conventional cell.", "The remaining notes are on the crystal's structure and ground state.", "r²SCAN+U+rVV10 can choose the wrong magnetic order, or give one to a crystal that really has none."], "caution": "The crystal's structure or ground state is in some doubt; see the notes after the results.", "values": {"band_gap_eV": 1.67, "gap_type": "indirect", "valence_top_at": "near k = (0.67, −0.33, 0.11)", "conduction_bottom_at": "near k = (0.33, 0.33, 0.34)", "least_direct_gap_eV": 1.82, "least_direct_gap_at": "near k = (0.33, 0.33, 0.34)", "band_gap_with_spin_orbit_eV": 1.65, "sizes_of_the_largest_moments_within_atomic_spheres_μB": {"V": 2.46}}, "structure": {"cell": {"a": 6.221, "c": 7.081}, "sites": [["Tl", "1a", 0, 0, 0], ["Rh", "1d", "1/3", "2/3", 0.5], ["V", "1f", "2/3", "1/3", 0.5], ["Cl", "6l", 0.0147, 0.3671, 0.3084]], "relaxed_in": "r²SCAN+U+rVV10 (U = 1 eV on V)", "starting_structure": "a calculated one from the Alexandria database"}, "ground_state": {"method": "r²SCAN+U+rVV10", "program": "dft", "energy_above_hull_meV_per_atom": 43, "band_gap_eV": 0.84, "band_gap_with_spin_orbit_eV": 0.82, "magnetic_order": "ferromagnetic", "kind_of_order_is_decided_in_this_method": false}, "notes_on_the_results": {"notes": ["Both edges belong to the majority spin.", "The gap with spin–orbit coupling is HSE06's, less the 0.02 eV that the coupling takes from the gap in r²SCAN+U+rVV10 on this structure.", "The remaining notes are on the crystal's structure and ground state.", "The magnetic order is undecided, since the lowest states are too close to rank with confidence.", "The gap depends on the order: in r²SCAN+U+rVV10 and on the same k-points, another state, with opposed spins and no net moment, has a gap that is 0.10 eV wider."]}, "run_times": {"this_property": ["HSE06 single point with band energies (9 atoms, 48 k-points, bands at 6 k-points, spin-polarised): 2.0 min on 16 vCPUs (Intel Xeon)."]}}